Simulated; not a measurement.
{"formula": "BeCrSnF6", "space_group": "P1", "property": "band gap", "method": {"name": "HSE06, without phonons or spin–orbit coupling, but for the values that name the coupling", "program": "dft", "known_error": "In our tests on 44 magnetic insulators of 3d metals, HSE06 missed the measured gap, mostly an edge of absorption, by 0.7 eV on average, and was usually too wide."}, "notes": ["The least direct gap is taken within one spin.", "Excitations within a partly filled d shell can absorb light far below this gap.", "That is with the moments along c, and is only an estimate, since a magnet's band edges may be other states in the two methods.", "Coordinates of k are in the reciprocal axes of the conventional cell.", "The remaining notes are on the crystal's structure and ground state.", "r²SCAN+U+rVV10 can choose the wrong magnetic order, or give one to a crystal that really has none."], "caution": "The crystal's structure or ground state is in some doubt; see the notes after the results.", "values": {"band_gap_eV": 3.95, "gap_type": "indirect", "valence_top_at": "zone-boundary point k = (0, 0.5, 0.5)", "conduction_bottom_at": "zone-boundary point k = (0, 0, 0.5)", "least_direct_gap_eV": 4.05, "least_direct_gap_at": "zone-boundary point k = (0, 0, 0.5)", "band_gap_with_spin_orbit_eV": 3.94, "sizes_of_the_largest_moments_within_atomic_spheres_μB": {"Cr": 3.1}}, "structure": {"cell": {"a": 4.971, "b": 4.942, "c": 5.465, "alpha": 82.85, "beta": 67.17, "gamma": 85.8}, "sites": [["Be", "1a", 0, 0, 0], ["Cr", "1a", 0.4055, 0.1358, 0.3476], ["Sn", "1a", 0.7398, 0.5898, 0.6833], ["F", "1a", 0.1112, 0.8656, 0.7391], ["F", "1a", 0.1453, 0.464, 0.4121], ["F", "1a", 0.2341, 0.0129, 0.1134], ["F", "1a", 0.6107, 0.2357, 0.5644], ["F", "1a", 0.7269, 0.8463, 0.2159], ["F", "1a", 0.8749, 0.2945, 0.9531]], "relaxed_in": "r²SCAN+U+rVV10 (U = 1 eV on Cr)", "starting_structure": "a calculated one from the Alexandria database"}, "ground_state": {"method": "r²SCAN+U+rVV10", "program": "dft", "energy_above_hull_meV_per_atom": 83, "band_gap_eV": 2.45, "band_gap_with_spin_orbit_eV": 2.44, "magnetic_order": "ferromagnetic", "kind_of_order_is_decided_in_this_method": false}, "notes_on_the_results": {"notes": ["Both edges belong to the majority spin.", "The gap with spin–orbit coupling is HSE06's, less the 0.01 eV that the coupling takes from the gap in r²SCAN+U+rVV10 on this structure.", "The remaining notes are on the crystal's structure and ground state.", "The magnetic order is undecided, since the lowest states are too close to rank with confidence.", "The gap depends on the order: in r²SCAN+U+rVV10 and on the same k-points, another state, with opposed spins and no net moment, has a gap that is 0.07 eV wider."]}, "run_times": {"this_property": ["HSE06 single point with band energies (9 atoms, 75 k-points, bands at 7 k-points, spin-polarised): 48 s on 16 vCPUs (Intel Xeon)."]}}